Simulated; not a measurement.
{"formula": "Cr2B", "space_group": "Fddd", "property": "dilute substitutional solute", "of": {"solute": "Mn"}, "method": {"name": "r²SCAN supercell, relaxed in a fixed cell and corrected for its strain", "program": "dft", "known_error": "In pure non-magnetic metals, plain r²SCAN missed 22 measured heats of solution by 0.13 eV on average and up to 0.5, 32 changes of volume by 0.6 Å³ and up to 3.8, with transition metals' the worst, and 18 bindings with a vacancy by 0.07 eV and up to 0.2, and all three heats at saturation were 0.3 to 0.7 eV too high; no compound was checked; no magnet was checked in this functional."}, "notes": ["One atom of Mn took the place of one of Cr or B in an antiferromagnetic supercell of 96 atoms that repeats every 9.7 Å, and the atoms were relaxed in the fixed cell. Each of three unlike sites was calculated.", "An element's sites are numbered in the order in which the structure lists them.", "The remaining notes are on the crystal's structure and ground state.", "r²SCAN puts the magnetic metals Cr, Fe and Co too low in energy beside many of their compounds, so one that has been made can seem unstable, most of all where that element is among its competing phases.", "r²SCAN can give a metal moments that are too large, or that the real one lacks, and can choose the wrong order."], "caution": "The crystal's structure or ground state is in some doubt; see the notes after the results.", "values": {"replaces": "Cr", "site": ["Cr", "16g", 0.125, 0.125, 0.5412], "heat_of_solution_from_its_element_eV": -0.05, "chemical_potential_of_the_replaced_atom_for_that_heat_from_its_element_eV": 0.0, "heat_of_solution_at_saturation_eV": 0.04, "change_of_volume_Å3_per_solute_atom": 0.9, "solute_moment_μB": 2.1}, "structure": {"origin_choice": 2, "cell": {"a": 4.228, "b": 7.338, "c": 14.582}, "sites": [["Cr", "16f", 0.125, 0.2908, 0.125], ["Cr", "16g", 0.125, 0.125, 0.5412], ["B", "16g", 0.125, 0.125, 0.2505]], "relaxed_in": "r²SCAN", "starting_structure": "a calculated one from the Materials Project"}, "ground_state": {"method": "r²SCAN", "program": "dft", "energy_above_hull_meV_per_atom": 58, "magnetic_order": "antiferromagnetic"}, "notes_on_the_results": {"notes": ["Its heat of solution on Cr2 is −0.05 eV, counted from antiferromagnetic δ-Mn (space group Im-3m, lower in r²SCAN than its usual form), so dissolving it gives off heat. By these energies the host lies above a mixture of other phases, and so can't grow in equilibrium. The conditions that those would set stand in for its growth, with a chemical potential, counted from the element at 0 K, of 0.00 eV for Cr. The heat would be −0.01 eV on Cr1 and 2.18 eV on B. At saturation the heat on Cr2 is 0.04 eV, with chemical potentials, counted from the elements at 0 K, of −0.09 eV for Mn and 0.00 eV for Cr, in equilibrium with solid CrB from the Materials Project and solid MnB from the Materials Project. The higher the heat at saturation, the less dissolves. The host lies 58 meV per atom above its competing phases of other formulas, and is taken as level with them for the chemical potentials, which is a convention: setting them by the host and some of those phases could move a heat by many times that much.", "With the Mn on Cr2, relaxing moves the nearest atoms: 4 B by 0.01 Å outwards on average; 3 Cr by 0.01 Å outwards. The Mn ends 0.02 Å off the site, and as nearest neighbours has 4 B at 2.21 Å and 3 Cr at 2.45 Å. By the cell's stress and the host's bulk modulus, each atom of Mn would swell the crystal by 0.9 Å³, or 9% of a mean atom's volume. The Mn has a moment of 2.10 μB. A real solute's may fluctuate or be screened, which this calculation can't show, and its size and heat depend on it. The cell has a net moment of 0.59 μB, along the solute's.", "On Cr1 the Mn would change the volume by −2.0 Å³, has a moment of 2.16 μB, and has 4 B at 2.18 to 2.22 Å and 3 Cr at 2.45 Å. On B it would change the volume by +5.4 Å³, has next to no moment, and has 2 B at 2.17 Å and 8 Cr at 2.25 to 2.28 Å.", "No site between the atoms was calculated. Each cell was relaxed again after the Mn had been pushed 0.3 Å off its place, so that no symmetry could hold it. That gained no more than 0.02 eV. A lower form may still have been missed. Zero-point motion and the entropy of vibrations are left out.", "The remaining notes are on the crystal's structure and ground state.", "In its magnetic order, a distortion shifts atoms by up to 0.02 Å, which is averaged out in the structure that is given."]}, "run_times": {"this_property": ["Choice of a supercell: 2 s on 16 vCPUs (AMD EPYC).", "r²SCAN single point (12 atoms, 1,280 k-points, spin-polarised): 2.3 min on 16 vCPUs (AMD EPYC).", "r²SCAN single point, 8 runs (spin-polarised): from 2.0 min (12 atoms, 1,280 k-points) to 8.1 min (96 atoms, 24 k-points) on 16 vCPUs, summing to 40 min.", "r²SCAN single point, 4 runs (96 atoms, 160 k-points, spin-polarised): 13 to 16 min each on 32 vCPUs (AMD EPYC), summing to 57 min.", "r²SCAN relaxation in a fixed cell, 9 runs (96 atoms, 24 k-points, spin-polarised): from 5.8 min (5 steps) to 11 min (7 steps) on 16 vCPUs (AMD EPYC), summing to 75 min.", "Together these used 61 vCPU-hours.", "Its runs, timed or not, include those on the perfect crystal, but not any shared ones behind its elements' energies and its competing phases."]}}